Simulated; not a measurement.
{"formula": "LuAu2", "space_group": "I4/mmm", "property": "relaxed structure and ground state", "method": {"name": "optB86b-vdW", "program": "VASP 6.6.1", "in_general": "The crystal is relaxed with density functional theory in VASP, a plane-wave PAW code, using optB86b-vdW, a nonlocal van der Waals functional, with spin. DFT starts from a learned potential's guess (PET-MAD or PET-OMat) where that lies near the starting structure, and from the starting structure too where the guess goes far. A few collinear magnetic orders are tried wherever a moment survives, and the relaxation keeps the starting symmetry unless such an order lowers it. All this is at 0 K, for perfectly ordered crystals, without zero-point energy, spin–orbit coupling or a Hubbard U. VASP gives the energies, forces and stresses, and our own optimiser moves the atoms and the cell, with the stress corrected for the finite cutoff."}, "values": {"volume_Å3_per_atom": 19.71, "density_g_per_cm3": 15.98, "formation_energy_eV_per_atom": -0.887, "band_gap_eV": 0.0, "magnetic_order": "none"}, "structure": {"cell": {"a": 3.643, "c": 8.91}, "sites": [["Lu", "2a", 0, 0, 0], ["Au", "4e", 0, 0, 0.3354]], "relaxed_in": "optB86b-vdW", "starting_structure": "a calculated one from the Materials Project", "before_relaxation": {"space_group": "I4/mmm", "cell": {"a": 3.645, "c": 8.897}, "sites": [["Lu", "2a", 0, 0, 0], ["Au", "4e", 0, 0, 0.3361]]}}, "notes_on_the_results": {"notes": ["Relaxed LuAu₂: space group I4/mmm, 3 atoms in the primitive cell, 19.71 Å³ per atom, 15.98 g/cm³", "Neighbours: Lu has 10 Au (8 at 2.96 and 2 at 2.99 Å). Au has 5 Au (1 at 2.93 and 4 at 2.99 Å) and 5 Lu (4 at 2.96 and 1 at 2.99 Å). The shortest Lu–Lu distance is 3.64 Å.", "Formation energy: −0.887 eV per atom, from hcp Lu (space group P6_3/mmc) and fcc Au (space group Fm-3m).", "Magnetism: no moments. No lower state came from starting with parallel spins.", "Band gap (optB86b-vdW): none, so it is a metal. The density of states at the Fermi level, averaged over about 0.1 eV, is 0.33 per eV per atom."]}, "run_times": {"this_calculation": ["VASP, optB86b-vdW single point, 3 runs (3 atoms, light settings): from 20 s (400 k-points) to 35 s (400 k-points, spin-polarised) on 16 vCPUs, summing to 78 s.", "The learned potential PET-OMat, finite-difference Hessian to precondition DFT's relaxation, 2 runs (3 atoms): 7 to 8 s each on 4 vCPUs (AMD EPYC).", "VASP, optB86b-vdW relaxation, 2 runs (3 atoms, 3 steps): 89 s (400 k-points) and 3.5 min (1,944 k-points) on 16 vCPUs (AMD EPYC).", "VASP, optB86b-vdW single point with band energies (3 atoms, 864 k-points, bands at 172 k-points): 56 s on 16 vCPUs (AMD EPYC).", "Together these used 1.9 vCPU-hours."]}}